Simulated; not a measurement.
{"formula": "Sn(SCN)2", "space_group": "P-1", "property": "lattice thermal conductivity", "of": {"temperature_K": 600}, "method": {"name": "the phonons' Boltzmann equation with three-phonon, four-phonon and isotope scattering, and wave-like tunnelling between branches, on forces from r²SCAN+rVV10", "program": "The DFT code, phono3py 4.13 and FourPhonon 1.3, with our own scripts for the force constants", "known_error": "In our tests near 300 K, some in PBEsol, crystals that were too anharmonic for this method or had imaginary modes came out at 0.3 to 4 times the measured value."}, "notes": ["An element's sites are numbered in the order in which the structure lists them.", "Wavevectors q are in the reciprocal axes of the conventional cell.", "The values leave out spin–orbit coupling.", "The remaining notes are on the crystal's structure and ground state.", "The gap in r²SCAN+rVV10 is typically 20 to 30% too narrow, by our tests."], "caution": "Some of these results are doubtful; see the notes after them.", "values": {"conductivity_W_per_m_K": null}, "structure": {"cell": {"a": 4.824, "b": 5.678, "c": 10.234, "alpha": 100.25, "beta": 96.84, "gamma": 93.66}, "sites": [["Sn", "2i", 0.1782, 0.1993, 0.2446], ["C", "2i", 0.1845, 0.3991, 0.8719], ["C", "2i", 0.2027, 0.748, 0.4999], ["N", "2i", 0.0809, 0.7737, 0.5935], ["N", "2i", 0.1402, 0.5904, 0.8498], ["S", "2i", 0.2619, 0.1399, 0.9038], ["S", "2i", 0.3826, 0.7175, 0.3753]], "relaxed_in": "r²SCAN+rVV10", "starting_structure": "a measured one from the Crystallography Open Database"}, "ground_state": {"method": "r²SCAN+rVV10", "program": "dft", "energy_above_hull_meV_per_atom": 360, "magnetic_order": "none"}, "notes_on_the_results": {"notes": ["The conductivity isn't settled, since at 600 K the calculated widths of its phonons are on average 76.3% of their frequencies, counting none as over 100%, and we trust this perturbation theory only up to 8%. Without four-phonon scattering, whose calculated rates are unsure once they are so high, the mean width would be 11.1%. The fitted force constants give no imaginary phonon.", "Much of the heat would pass by tunnelling between modes, which this method overestimates in a crystal of weakly bound layers, chains or molecules. The solution itself came to 1.11 W/(m K), as a mean over directions. That and the figures below may be far off, and count as no values. In our tests, crystals that were too anharmonic mostly came out at 0.4 to 0.9 times their measured conductivities, but CuI at 4 times. The force constants were fitted to the forces in 142 randomly displaced supercells, with Born charges found by perturbation theory with r²SCAN.", "By direction, the solution came to 0.78 W/(m K) along a, 1.42 along b and 1.39 along c, and its principal values are 0.21, 1.47 and 1.64. The lowest lies 32° from the normal to b and c. The lowest isn't settled, since much of it is tunnelling between modes, which this method overestimates across weakly bound layers or chains. The middle principal value, 1.47, may be too high, since 96% of it is tunnelling between modes, which this method overestimates across weakly bound chains or molecules.", "The heat capacity is 1.85 MJ/(m³ K). In displacements as large as classical thermal motion's, the cubic forces are 23% of the harmonic ones. The strongest bonds set that figure, which says little of a loosely held atom. Over all the modes, most of which carry little heat, the phonons' widths are on average 76.3% of their frequencies, and would be 11.1% without four-phonon scattering. Four-phonon collisions make 70% of the scattering of those that carry the heat.", "Half of the heat is carried by phonons below 28 cm⁻¹, and nine tenths below 178, in a spectrum that reaches 2173 and whose widest gap runs from 866 to 2090. Half is carried by free paths of over 0.83 nm, in modes that hold 0.52% of the heat capacity. Half is carried by phonons that are faster than 1.9 km/s, and half by those that live longer than 0.39 ps. These medians follow whichever modes still carry the heat, so more scattering can raise them.", "By frequency, in steps of 50 cm⁻¹ from zero, the shares of the heat are 70, 9, 7, 5, 4 and 5%. By branch, counted from the lowest at each wavevector, the first 6 carry 17, 24, 25, 5, 4 and 2%, and the other 36 together 24%.", "These are the 8 modes with the largest shares of the heat on this mesh of 605 wavevectors, each with its number of equivalent wavevectors, its frequency, speed and lifetime, and their joint share: branch 3 at q = (1/11, 0, 0), ×2, 15 cm⁻¹, 2.8 km/s, 3.3 ps, 5.7%; branch 2 at q = (1/11, 0, 0), ×2, 12 cm⁻¹, 2.3 km/s, 3.4 ps, 3.8%; branch 3 at q = (0, 1/11, 0), ×2, 23 cm⁻¹, 4.0 km/s, 1.0 ps, 2.9%; branch 3 at q = (1/11, −1/11, 0), ×2, 26 cm⁻¹, 3.6 km/s, 1.1 ps, 2.5%; branch 2 at q = (0, 0, 1/5), ×2, 15 cm⁻¹, 2.7 km/s, 1.6 ps, 2.5%; branch 3 at q = (1/11, 1/11, 0), ×2, 28 cm⁻¹, 3.3 km/s, 0.95 ps, 1.7%; branch 1 at q = (1/11, 0, 0), ×2, 8 cm⁻¹, 1.8 km/s, 2.2 ps, 1.6%; branch 3 at q = (0, 1/11, −1/5), ×2, 27 cm⁻¹, 3.8 km/s, 0.54 ps, 1.6%. The modes nearest Γ also stand for the longer waves that the mesh misses, so their shares, and those of the lowest frequencies, depend on the mesh. The four-phonon rates are sampled at random, so the lifetime and share of a mode that is scattered mostly that way can be far off.", "It would be 17% higher without four-phonon scattering, the same with one isotope of each element, and the same by relaxation times, which treat every collision as resisting the flow. Tunnelling between modes gives 96% of it, or 1.1 W/(m K), which is left out of the shares of the heat above. In grains of 100 nm, whose walls scatter every phonon, it is 1.10 W/(m K), or 99% as much. That includes 1.1 W/(m K) of tunnelling, which was calculated again with the walls' scattering added to the modes' widths. Of the heat in those grains, tunnelling aside, half is carried below 28 cm⁻¹ and nine tenths below 179, and the lowest three branches carry 65%. Tunnelling isn't calculated again for the mean values without four-phonon scattering and with one isotope of each element, but is held at 1.1 W/(m K).", "By the fitted force constants, the lowest optical mode at Γ is 41 cm⁻¹, moving the atoms mostly along b, with 83% of its kinetic energy on Sn; and the lowest mode of the waves that double the cell, at q = (0, 0, 1/2), is 22 cm⁻¹, with 63% of its kinetic energy on Sn and 21% on S (19% on S1). Under 40 cm⁻¹ the fit can be off by tens of cm⁻¹, and can hide a weak instability. A mode can be low because its atoms are heavy, so these shares needn't show which atom is held most loosely.", "At 600 K its phonons are strongly damped. Heat then also shifts their frequencies, which is left out, and can change the value by a third or more. The widths and the four-phonon share may be too high, and the conductivity too low, since the crystal has stiff bonds, with phonons up to 2173 cm⁻¹, and where such bonds swing, as in a molecular ion, this method can overstate four-phonon scattering.", "A separate calculation of its harmonic spectrum, by frozen waves, found no imaginary mode at its own wavevectors."]}, "run_times": {"this_property": ["Drawing of randomly displaced supercells: 2 s on 4 vCPUs (AMD EPYC).", "r²SCAN+rVV10 single point, 144 runs: from 5 s (70 atoms, 2 k-points) to 15 s (70 atoms, 6 k-points) on 16 vCPUs (AMD EPYC), summing to 23 min.", "r²SCAN+rVV10 single point, 2 runs (56 atoms, 2 k-points): 12 to 13 s each on 4 vCPUs (AMD EPYC).", "r²SCAN DFPT permittivity and Born charges with their ground state (14 atoms, 60 k-points, further k-points of its own for the field's response): 19 s on 16 vCPUs (AMD EPYC).", "phono3py and FourPhonon, phonon Boltzmann transport with three-phonon scattering and randomly sampled four-phonon processes, after a fit of force constants to given forces (14 atoms, 605 three-phonon q-points): 8.8 min on 16 vCPUs (AMD EPYC).", "Together these used 8.6 vCPU-hours."]}}